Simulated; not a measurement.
{"formula": "CaMg4Cu2", "space_group": "Cmmm", "property": "orbital make-up of the electronic states", "method": {"name": "r²SCAN, with Löwdin's projections of the states", "program": "our DFT code", "known_error": "In our tests on 61 crystals, our DFT code and VASP agreed within 0.05 eV on a centre and 1 point on a share nine times in ten, but another choice of orbitals often changes a share by 10 to 60% of itself, and typically moves a centre by 0.1 eV, or by 0.3 for an early metal's d and 0.7 for a metal's p."}, "notes": ["Our DFT code projects the states on free atoms' orbitals, made orthogonal by Löwdin's method, and our own script averages over energy, so counts and shares are approximate.", "A shell's centre is the mean energy of the middle 80% of its filled states, over all its element's atoms, and its marks are the means around their 10% and 90% points. Its count includes its share of the bonds, so a formally empty shell has one too.", "Energies are from the Fermi level, and states are counted down to −12 eV. A shell may have gaps between its marks, so its centre is a mean and needn't be a level. Weight in a distant band can pull a mark far out, and the centre too.", "Densities of states are of both spins, and are converged to about 5%, except beside narrow peaks and in dips. Those at the Fermi level are averaged over about 0.1 eV, so beside a steep edge they take in its tail.", "The empty d shell of Ca is projected on for the shares, and not for the counts.", "The d shell of Ca is wide enough to take in part of the neighbours' states, so its weight at the Fermi level can be too high."], "caution": "Some of these results are doubtful; see the notes after them.", "structure": {"cell": {"a": 4.256, "b": 16.016, "c": 4.327}, "sites": [["Ca", "2a", 0, 0, 0], ["Mg", "4i", 0, 0.3256, 0], ["Mg", "4j", 0, 0.1754, 0.5], ["Cu", "4j", 0, 0.4261, 0.5]], "relaxed_in": "r²SCAN", "starting_structure": "a calculated one from the Alexandria database"}, "values": {"filled_shells": {"Cu 3d": {"electrons_per_atom": 9.9, "centre_eV": -3.02, "lower_mark_eV": -3.5, "upper_mark_eV": -2.5}}, "states_at_the_fermi_level_per_eV_per_atom": 0.43, "mean_states_per_eV_per_atom_in_ranges_from_the_fermi_level": {"−1.5 to 0 eV": 0.4, "−0.3 to 0 eV": 0.44, "0 to 0.3 eV": 0.45, "0 to 1.5 eV": 0.44}, "shares_at_the_fermi_level_percent": {"Ca 3d": 19, "Cu 3d": 5, "the rest": 76}, "states_at_the_fermi_level_per_eV_per_atom_of_its_element": {"Ca 3d": 0.58, "Cu 3d": 0.07}}, "ground_state": {"method": "r²SCAN", "program": "our DFT code", "energy_above_hull_meV_per_atom": 78, "magnetic_order": "none"}, "notes_on_the_results": {"notes": ["Within 1.5 eV of the Fermi level the density of states, per eV and atom and averaged over about 0.1 eV, is highest (0.48) at +0.35 eV. Within 1.5 eV of the Fermi level it is lowest (0.34) at −1.45 eV.", "The rest of the states lies in shells that aren't named, such as most elements' outer s, or in no orbital, as between the atoms. At the Fermi level it is so large that the named shells are a poor description. Most metals' empty p shells aren't projected on, so their neighbours' counts and shares take in part of that weight."]}, "run_times": {"this_property": ["Our DFT code, r²SCAN single point with density of states, 2 runs (7 atoms, 648 k-points, 3,840-point k-mesh for the density of states): 33 to 34 s each on 16 vCPUs (Intel Xeon).", "Of these, the runs added for the analysis of the shells (methods run: r²SCAN) used 8.8 vCPU-minutes.", "Of these, the runs added for the analysis of the Fermi level (methods run: r²SCAN) used 9.1 vCPU-minutes.", "A calculation may also rest on runs that weren't added for it."]}}